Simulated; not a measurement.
{"formula": "Nb5Mo4", "space_group": "I4/mmm", "property": "optical response and colour of a metal", "method": {"name": "r²SCAN", "program": "dft", "known_error": "In our tests on 21 metals, its reflectance near 633 nm missed the measured one by 4 percentage points in the median, but by 19 to 28 in copper, TiN and AuAl₂, and in an earlier test by 38 in VN."}, "notes": ["The spectrum is that of independent particles, without local fields or spin–orbit coupling. The free electrons' damping isn't calculated, but taken as 0.1 eV. The transitions between bands are smeared by 0.1 eV, and their lifetimes, which would smooth peaks and dips, are left out.", "A reflectance is a flat surface's at normal incidence, and the colour is that of its mirror reflection in daylight. They and ε are means over polarisations. The film is free-standing and has that mean ε, and the sunlight is AM1.5G. The sphere is far smaller than the wavelength, and a value for a range is a mean over photon energy. The dip is the lowest clear local minimum from 390 to 750 nm, and its place is only rough.", "The lowest plasmon is taken as the first energy at which ε₁ rises through zero with an ε₂ under 2, or under 5 if that zero is sharp. The strongest peak of energy loss can lie far higher. Over 8 eV ε₁ often grazes zero, so the plasmon can be many eV wide, and another zero could have counted. Its energy hasn't been tested against measurement."], "values": {"unscreened_plasma_energy_of_free_electrons_eV": 6.93, "least_unscreened_plasma_energy_over_polarisations_eV": 6.52, "polarisation_of_plasmon_and_onset": "along c", "lowest_plasmon_eV": 11.07, "interband_onset_eV": null, "reflectance_percent": {"450 nm": 61, "550 nm": 58, "633 nm": 59, "650 nm": 60}, "permittivity_at_633_nm": {"ε1": -2.2, "ε2": 26}, "dip_in_reflectance": {"wavelength_nm": 550, "reflectance_percent": 58}, "interband_ε2": {"0.5 eV": 70, "0.75 eV": 58, "1 eV": 43, "1.25 eV": 31, "1.5 eV": 27, "2 eV": 25, "3 eV": 20, "5 eV": 20}, "plasmonic_quality_−ε1/ε2_at_633_nm": 0.09, "colour_CIELAB": {"L*": 81, "a*": 1, "b*": -2, "C*": 2}, "sunlight_absorbed_by_an_opaque_piece_percent": 32, "daylight_through_a_10_nm_film_percent": 16, "width_of_hyperbolic_range_eV": 0.0, "absorption_of_a_small_sphere_in_water_um2_per_um3": {"400 to 700 nm": 11, "700 to 1350 nm": 3.8}, "mean_interband_ε2_from_800_to_2500_nm": 44}, "structure": {"cell": {"a": 9.703, "c": 3.214}, "sites": [["Nb", "2a", 0, 0, 0], ["Nb", "8i", 0.3267, 0, 0], ["Mo", "8h", 0.3316, 0.3316, 0]], "relaxed_in": "r²SCAN", "starting_structure": "a calculated one from the Alexandria database"}, "ground_state": {"method": "r²SCAN", "program": "dft", "energy_above_hull_meV_per_atom": 14, "magnetic_order": "none"}, "notes_on_the_results": {"notes": ["The free electrons' plasma energy is 6.93 eV (6.5 across c and 7.7 along c). The plasmon is given for light polarised along c, where the crystal conducts best. That polarisation's ε₁ first rises through zero at 2.11 eV, but with an ε₂ of 25 that is too damped to count as a plasmon. The lowest zero that is sharp, or has little loss, is the plasmon at 11.07 eV.", "Up to 8 eV, the mean ε₂ of the transitions between bands has a local peak of 23 at 4.7 eV. For light polarised along c, the ε₂ of the transitions between bands is already over 1 at 0.3 eV, the lowest energy that is looked at, so no onset is given. A clear window, in which it stays under 1 just above the plasmon, is looked for only where the plasmon lies under 5 eV.", "The absorption of a small sphere of it in water has no strong, clear peak between 0.5 and 5 eV, but rises to 23 μm² per μm³ by 5 eV. The sphere's plasmon needs ε₁ near −3.5 and a small ε₂.", "From 2.12 eV to 2.25 eV, ε₁ is negative for one polarisation and positive for another, and that is the widest of several such stretches. But to count as hyperbolic it has to be larger in size than ε₂ in both, and no such range is 0.05 eV wide. Within that stretch it comes nearest at 2.18 eV, where ε is −0.74 + 26i across c and 0.82 + 26i along c.", "The remaining notes are on the crystal's structure and ground state.", "The crystal lies 14 meV per atom above another structure of this formula, one built by analogy with a form of Nb₂W₃Mo₄, in space group P-3m1."]}, "run_times": {"this_property": ["r²SCAN single point with independent-particle optics (9 atoms, 648 k-points, 91 empty bands): 20 min on 4 vCPUs (AMD EPYC)."]}}